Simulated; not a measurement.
{"formula": "Sc2Ti2O7", "space_group": "C2/m", "property": "orbital make-up of the electronic states", "method": {"name": "r²SCAN, with Löwdin's projections of the states", "program": "our DFT code", "known_error": "In our tests on 61 crystals, our DFT code and VASP agreed within 0.05 eV on a centre and 1 point on a share nine times in ten, but another choice of orbitals often changes a share by 10 to 60% of itself, and typically moves a centre by 0.1 eV, or by 0.3 for an early metal's d and 0.7 for a metal's p."}, "notes": ["Our DFT code projects the states on free atoms' orbitals, made orthogonal by Löwdin's method, and our own script averages over energy, so counts and shares are approximate.", "A shell's centre is the mean energy of the middle 80% of its filled states, over all its element's atoms, and its marks are the means around their 10% and 90% points. Its count includes its share of the bonds, so a formally empty shell has one too.", "What a shell has below the lowest energy that is counted, as in the 2s bands of N, O and F, is left out, so its count can be short.", "Energies are from the valence-band top, and states are counted down to −12 eV. A shell may have gaps between its marks, so its centre is a mean and needn't be a level. Weight in a distant band can pull a mark far out, and the centre too.", "The shares of the highest filled and the lowest empty state are means over any states that are degenerate with them. Those within 0.3 eV can differ, since a flatter band nearby can outweigh that state.", "The rest of the states lies in shells that aren't named, such as most elements' outer s, or in no orbital, as between the atoms. Most metals' empty p shells aren't projected on, so their neighbours' counts and shares take in part of that weight.", "The d shell of Sc is wide enough to take in part of the neighbours' states, so its weight in the filled states can be too high.", "The remaining notes are on the crystal's structure and ground state.", "In a wide-gap oxide of Ti, V, Nb, Ta, Mo or W, the gap in r²SCAN is typically 0 to 15% below the measured edge of absorption, by our tests."], "structure": {"cell": {"a": 6.365, "b": 8.891, "c": 5.171, "beta": 100.38}, "sites": [["Sc", "4g", 0, 0.3126, 0], ["Ti", "4i", 0.2541, 0, 0.395], ["O", "2c", 0, 0, 0.5], ["O", "4i", 0.4318, 0, 0.7314], ["O", "8j", 0.2288, 0.1724, 0.1996]], "relaxed_in": "r²SCAN", "starting_structure": "a calculated one from the Materials Project"}, "values": {"filled_shells": {"Sc 3d": {"electrons_per_atom": 1.1, "centre_eV": -2.3, "lower_mark_eV": -3.4, "upper_mark_eV": -0.8}, "Ti 3d": {"electrons_per_atom": 2.0, "centre_eV": -2.57, "lower_mark_eV": -3.5, "upper_mark_eV": -1.1}, "O 2p": {"electrons_per_atom": 4.9, "centre_eV": -1.8, "lower_mark_eV": -3.3, "upper_mark_eV": -0.4}}, "shares_within_0.3_eV_of_the_valence_band_top_percent": {"O 2p": 95, "Ti 3d": 2, "Sc 3d": 1, "the rest": 2}, "shares_within_0.3_eV_of_the_conduction_band_bottom_percent": {"Ti 3d": 82, "O 2p": 9, "Sc 3d": 6, "the rest": 2}, "shares_of_the_highest_filled_state_percent": {"O 2p": 97, "Ti 3d": 1, "the rest": 1}, "shares_of_the_lowest_empty_state_percent": {"Ti 3d": 77, "Sc 3d": 12, "O 2p": 9, "the rest": 2}}, "ground_state": {"method": "r²SCAN", "program": "our DFT code", "energy_above_hull_meV_per_atom": 10, "magnetic_order": "none"}, "run_times": {"this_property": ["Our DFT code, r²SCAN single point with density of states (11 atoms, 5×5×5 k-mesh, 11×11×11 k-mesh for the density of states): 11 s on 16 vCPUs (AMD EPYC)."]}}